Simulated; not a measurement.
{"formula": "CoNi7Pt4", "space_group": "P-1", "property": "magnetic ground state among collinear orders", "method": {"name": "r²SCAN", "program": "dft", "known_error": "On metals of V to Ni other than oxides and halides in our tests, it told rightly whether a magnet has a net moment or is an antiferromagnet in 82 of 96, made strong magnets' net moments 14% too large on average, and gave moments to 13 of 22 that have no magnetic order. Its competing phases and elements may have used any of our builds. Put on one zero, their energies agreed within 0.13 meV per atom in nine of ten, but about one magnetic run in fifty ended in another state."}, "notes": ["The moments are spins alone, and a site's is that within a sphere whose radius is about 0.4 of its atom's shortest bond.", "A label such as Ni1 counts that element's sites, in the structure's order.", "The values with spin–orbit coupling rest on a further run, with no atom moved and the spins started along c. All the others leave it out.", "Moments that are too large can reverse the polarisation's sign, as they do in iron.", "r²SCAN puts the magnetic metals Cr, Fe and Co too low in energy beside many of their compounds, so one that has been made can seem unstable, most of all where that element is among its competing phases.", "In our tests r²SCAN made most magnetic metals' net moments too large, a few by over half. A weak moment can be several times too large, and even a large one may not be real."], "caution": "Some of these results are doubtful; see the notes after them.", "values": {"magnetic_order": "ferromagnetic", "kind_of_order_is_decided_in_this_method": true, "net_moment_μB_per_formula_unit": 9.14, "magnetisation_T": 0.72, "site_moments_μB": {"Co": 2.13, "Ni1": 0.9, "Ni2": 0.89, "Ni3": 0.92, "Ni4": 0.88, "Pt1": 0.35, "Pt2": 0.35}, "spin_polarisation_at_fermi_level_percent": -66, "with_spin_orbit": {"sizes_of_spin_moments_μB": {"Co": 2.12, "Ni": 0.89, "Pt": 0.34}, "net_spin_moment_μB_per_formula_unit": 9.03}, "without_it_on_the_same_k_points": {"sizes_of_spin_moments_μB": {"Co": 2.13, "Ni": 0.9, "Pt": 0.35}, "net_spin_moment_μB_per_formula_unit": 9.18}, "list_of_orders": [{"order": "parallel spins", "energy_meV_per_magnetic_atom": 0}, {"order": "spins opposed in none of the Ni3–Ni4 pairs at 2.51 Å, half of the Co–Ni4 pairs at 2.51 Å, none of the Ni3–Ni3 pairs at 2.57 Å and none of the Ni2–Ni2 pairs at 2.66 Å", "energy_meV_per_magnetic_atom": 41}, {"order": "spins opposed in none of the Ni3–Ni4 pairs at 2.51 Å, none of the Co–Ni4 pairs at 2.51 Å, none of the Ni3–Ni3 pairs at 2.57 Å and all of the Ni2–Ni2 pairs at 2.66 Å", "energy_meV_per_magnetic_atom": 42}, {"order": "Co opposed to Ni (spins opposed in none of the Ni3–Ni4 pairs at 2.51 Å, all of the Co–Ni4 pairs at 2.51 Å, none of the Ni3–Ni3 pairs at 2.57 Å and none of the Ni2–Ni2 pairs at 2.66 Å)", "energy_meV_per_magnetic_atom": 79}]}, "structure": {"cell": {"a": 5.169, "b": 5.779, "c": 5.79, "alpha": 72.86, "beta": 77.87, "gamma": 64.27}, "sites": [["Co", "1a", 0, 0, 0], ["Ni", "1d", 0.5, 0, 0], ["Ni", "2i", 0.0909, 0.1619, 0.323], ["Ni", "2i", 0.2489, 0.5035, 0.003], ["Ni", "2i", 0.3282, 0.6778, 0.3197], ["Pt", "2i", 0.1641, 0.34, 0.6801], ["Pt", "2i", 0.4104, 0.8227, 0.6739]], "relaxed_in": "r²SCAN", "starting_structure": "a calculated one from the Alexandria database"}, "ground_state": {"method": "r²SCAN", "program": "dft", "energy_above_hull_meV_per_atom": 22}, "notes_on_the_results": {"notes": ["By their coarse meshes of k-points, the list's energies can be several meV off.", "The polarisation is averaged over about 0.1 eV, and is negative since it favours the minority spin.", "This is the lowest state found from 43 collinear starts. The list's distances and energies, per Co or Ni atom, are from rougher runs with fewer k-points, on the structure relaxed from parallel spins. With the two compared states relaxed and with the full k-points, the best other state lies 39 meV per Co or Ni atom higher. The list leaves out further states, from +60 up."]}}